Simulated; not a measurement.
{"formula": "LaMgCoGe2", "space_group": "I-4m2", "property": "magnetic ground state among collinear orders", "method": {"name": "r²SCAN", "program": "dft", "known_error": "On metals of V to Ni other than oxides and halides in our tests, it told rightly whether a magnet has a net moment or is an antiferromagnet in 82 of 96, made strong magnets' net moments 14% too large on average, and gave moments to 13 of 22 that have no magnetic order. Its competing phases and elements may have used any of our builds. Put on one zero, their energies agreed within 0.13 meV per atom in nine of ten, but about one magnetic run in fifty ended in another state."}, "notes": ["The moments are spins alone, and a site's is that within a sphere whose radius is about 0.4 of its atom's shortest bond.", "r²SCAN puts the magnetic metals Cr, Fe and Co too low in energy beside many of their compounds, so one that has been made can seem unstable, most of all where that element is among its competing phases.", "Plain r²SCAN's moments in the antiferromagnetic metals that we tested were about right where the measured ones are large, but 1 to 2 μB too high where those are about 2 μB or less. Plain r²SCAN also gives moments, small or large, to many metals that have no magnetic order."], "caution": "Some of these results are doubtful; see the notes after them.", "values": {"magnetic_order": "antiferromagnetic", "kind_of_order_is_decided_in_this_method": true, "net_moment_μB_per_formula_unit": 0.0, "site_moments_μB": {"Co": [1.69, -1.69]}, "list_of_orders_from_another_structure_or_filling": [{"order": "the ground state's order (spins opposed in all of the Co–Co pairs at 4.24 Å and half at 6.23 Å)", "energy_meV_per_magnetic_atom": -82}, {"order": "spins opposed in half of the Co–Co pairs at 4.24 Å and half at 6.23 Å", "energy_meV_per_magnetic_atom": -45}, {"order": "spins opposed in none of the Co–Co pairs at 4.24 Å and all at 6.23 Å", "energy_meV_per_magnetic_atom": -39}, {"order": "parallel spins", "energy_meV_per_magnetic_atom": 0}]}, "structure": {"cell": {"a": 4.25, "c": 10.962}, "sites": [["La", "2a", 0, 0, 0], ["Mg", "2c", 0, 0.5, 0.25], ["Co", "2d", 0, 0.5, 0.75], ["Ge", "4e", 0, 0, 0.3826]], "relaxed_in": "r²SCAN", "starting_structure": "a calculated one from the Open Quantum Materials Database"}, "ground_state": {"method": "r²SCAN", "program": "dft", "energy_above_hull_meV_per_atom": 91}, "notes_on_the_results": {"notes": ["By their coarse meshes of k-points, the list's energies can be several meV off.", "The runs in the list of orders had another structure, spin state or filling of the orbitals than the ground state, so their energies don't measure the coupling of its spins.", "Spins are opposed in all of the Co–Co pairs at 4.25 Å and in none at 6.01 Å. The spins form alternating (110) layers, 3.0 Å apart.", "This is the lowest state found from five collinear starts. The list's distances and energies, per Co, are from rougher runs with fewer k-points, on the structure to which parallel spins first relaxed. With the two compared states relaxed and with the full k-points, this state lies 40 meV per Co below parallel spins. The list leaves out the state without moments, which lies at +220.", "Parallel spins gain 46 meV per Co by a distortion that changes the crystal's symmetry, to which an opposed order led, and the comparison allows for that."]}}